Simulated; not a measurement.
{"formula": "Cr(BF4)F", "space_group": "C2/c", "property": "a calculation that gave no result", "of": {"calculation": "magnetocrystalline anisotropy", "settings": {"functional": "r2SCAN", "self-consistent": false}}, "method": {"name": "magnetocrystalline anisotropy, for the crystal as relaxed in r²SCAN+U (U = 1 eV on Cr)", "program": "dft"}, "notes": ["The remaining notes are on the crystal's structure and ground state.", "In our tests on five chlorides and bromides, the gap in r²SCAN with a U was up to 1.5 eV too narrow. We have tested no fluoride, whose gap may be several eV too narrow.", "r²SCAN+U can choose the wrong magnetic order, or give one to a crystal that really has none."], "caution": "The crystal's structure or ground state is in some doubt; see the notes after the results.", "structure": {"cell": {"a": 7.384, "b": 8.145, "c": 7.166, "beta": 117.02}, "sites": [["Cr", "4a", 0, 0, 0], ["B", "4e", 0, 0.3331, 0.25], ["F", "4e", 0, 0.9099, 0.25], ["F", "8f", 0.0798, 0.23, 0.1448], ["F", "8f", 0.1552, 0.4279, 0.3953]], "relaxed_in": "r²SCAN+U (U = 1 eV on Cr)", "starting_structure": "a calculated one from the Alexandria database"}, "ground_state": {"method": "r²SCAN+U", "program": "dft", "energy_above_hull_meV_per_atom": 0, "magnetic_order": "ferromagnetic", "kind_of_order_is_decided_in_this_method": false}, "notes_on_the_results": {"notes": ["The anisotropy is not settled, since spin–orbit coupling cants the spins or mixes the levels too strongly for second variation to hold. Second variation gives K = 54.87 MJ/m³, which isn't given as a value. Spin–orbit coupling is added to the collinear state by second variation. In r²SCAN the spin moments within atomic spheres are Cr 3.09 μB. This calculation leaves out the U, so its moments and gap differ from the ground state's. The net spin moment gives μ₀M = 0.49 T. Without spin–orbit coupling, and on a rough k-mesh, the gap is about 1.5 eV. The finest k-mesh has 360 points, with 112 empty bands and a smearing of 0.05 eV.", "The remaining notes are on the crystal's structure and ground state.", "The lowest calculated mixture of competing phases rests on the fitted energy of Cr, with which that metal's compounds are usually off by 0.1 eV for each of its atoms, and seldom by over 0.3. Alloys and other metal-rich compounds of Cr are left out in r²SCAN+U, and one of them might lower the mixture.", "The magnetic order is undecided, since the lowest states are too close to rank with confidence.", "The gap depends on the order: in r²SCAN+U and on the same k-points, another state, with opposed spins and no net moment, has a gap that is 0.07 eV wider."]}, "run_times": {"this_calculation": ["r²SCAN single point with force-theorem magnetic anisotropy (14 atoms, 45 k-points, spin-polarised): 45 s on 4 vCPUs (AMD EPYC).", "r²SCAN single point with force-theorem magnetic anisotropy (14 atoms, 45 k-points, 360-point k-mesh for the non-self-consistent bands, spin-polarised): 41 s on 16 vCPUs (AMD EPYC).", "pymatgen, Ewald sums of magnetic dipoles: 1 s on 4 vCPUs (AMD EPYC).", "Together these used 14 vCPU-minutes."]}}